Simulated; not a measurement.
{"formula": "Ge3Te2Se", "space_group": "P3m1", "property": "surface energy and band edges", "of": {"face": "(0 0 0 1)", "terminations": ["Ge, with Te at 1.50 Å, Ge at 3.65 Å and Se at 4.90 Å beneath it as cut", "Te, with Ge at 1.50 Å and Se at 3.52 Å beneath it as cut"]}, "method": {"name": "r²SCAN+rVV10 on a slab", "program": "dft"}, "notes": ["The cut breaks 20.7 Ge–Te (3.21 Å) bonds per nm², for the two new faces together.", "The slab's two sides differ, so its energy and stress are their means, and any pair of numbers is in the order of the terminations.", "The slab is bare and stoichiometric. A learned potential (PET-OMat) chose its cut.", "The values leave out spin–orbit coupling.", "The remaining notes are on the crystal's structure and ground state.", "Without spin–orbit coupling, a narrow gap in r²SCAN+rVV10 of a compound of Sb, Te, Hg or Tl can be too wide as well as too narrow.", "With spin–orbit coupling a gap in r²SCAN+rVV10 is usually too narrow, so it needn't be nearer the real one than the gap without."], "caution": "Some of these results are doubtful; see the notes after them.", "values": {"mean_surface_energy_J_per_m2": null, "ionisation_energy_eV": null, "electron_affinity_eV": null}, "structure": {"cell": {"a": 4.093, "c": 10.596}, "sites": [["Ge", "1a", 0, 0, 0], ["Ge", "1b", "1/3", "2/3", 0.309], ["Ge", "1c", "2/3", "1/3", 0.6558], ["Te", "1a", 0, 0, 0.4506], ["Te", "1b", "1/3", "2/3", 0.797], ["Se", "1c", "2/3", "1/3", 0.1179]], "relaxed_in": "r²SCAN+rVV10", "starting_structure": "a calculated one from the Open Quantum Materials Database", "slab": {"atoms": 12, "thickness_A": 21.2, "surface_cell": {"a": 4.09, "b": 4.09, "gamma": 120.0}}}, "ground_state": {"method": "r²SCAN+rVV10", "program": "dft", "energy_above_hull_meV_per_atom": 45, "magnetic_order": "none"}, "notes_on_the_results": {"notes": ["As cut, the slab seems to have an electric field inside, from a polar cut or from charge that passes between its sides, and it wasn't relaxed. Another termination of this face needn't have one. Such a field tilts a slab's levels, and makes its energy depend on its thickness. So its figures are unreliable, and none is given as a value.", "The remaining notes are on the crystal's structure and ground state.", "Learned potentials relaxed some other structures of this formula and put them higher, and DFT didn't calculate them, so one may still be lower."], "on_the_method": {"known_error": "None applies, since it gives no value."}}, "run_times": {"this_property": ["The learned potential PET-OMat, first guess at the structure, which DFT may not use (6 atoms): 9 s on 4 vCPUs (AMD EPYC).", "The learned potential PET-OMat, screening and relaxations of candidate slabs, 6 runs (at most 128 atoms): from 28 s (1 face) to 2.9 min (13 faces) on 16 vCPUs, summing to 7.4 min.", "r²SCAN+rVV10 single point, 38 runs: from 12 s (12 atoms, 196 k-points, cell with vacuum) to 7.1 min (84 atoms, 35 k-points, cell with vacuum) on 16 vCPUs, summing to 71 min.", "r²SCAN+rVV10 single point, 8 runs: from 11 s (6 atoms, 196 k-points) to 57 s (12 atoms, 140 k-points) on 4 vCPUs (AMD EPYC), summing to 3.9 min.", "r²SCAN+rVV10 relaxation in a fixed cell, 6 runs (cell with vacuum): from 44 s (24 atoms, 18 k-points, 6 steps) to 2.7 min (72 atoms, 9 k-points, 7 steps) on 16 vCPUs (AMD EPYC), summing to 10 min.", "r²SCAN+rVV10 single point with band energies, 3 runs (cell with vacuum): from 78 s (36 atoms, 21 k-points, bands at 21 k-points) to 3.5 min (72 atoms, 12 k-points, bands at 14 k-points) on 16 vCPUs (AMD EPYC), summing to 8.0 min.", "r²SCAN+rVV10 single point with band energies (6 atoms, 144 k-points, bands at 1 k-point): 10 s on 4 vCPUs (AMD EPYC).", "HSE06 single point with band energies (6 atoms, 144 k-points, bands at 7 k-points): 41 s on 16 vCPUs (AMD EPYC).", "HSE06 single point (24 atoms, 8 k-points, cell with vacuum): 12 min on 16 vCPUs (AMD EPYC).", "HSE06 single point, 2 runs (48 atoms, 4 k-points, cell with vacuum): 2.1 to 2.2 min each on 16 vCPUs (AMD EPYC).", "Together these used 31 vCPU-hours.", "These runs were for 12 cuts of its faces together."]}}